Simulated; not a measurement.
{"formula": "Sc3C2Sb", "space_group": "P6_3/mmc", "property": "relaxed structure and formation energy", "method": {"name": "r²SCAN", "program": "dft", "known_error": "On alloys and other crystals with few anions or none in our tests, it missed measured formation enthalpies by 0.05 eV per atom and volumes by 1.5% on average. Its competing phases and elements may have used any of our builds. Put on one zero, their energies agreed within 0.13 meV per atom in nine of ten, but about one magnetic run in fifty ended in another state."}, "notes": ["A learned potential took the relaxation's first steps, and DFT finished it. No distortion of lower symmetry was looked for, except any that an order of spins or orbitals brings, so the crystal may be unstable against one.", "The values with spin–orbit coupling rest on a further run, with no atom moved and the spins started along c. All the others leave it out.", "The hull is built from a list of measured and predicted phases of these elements, in the same method. Most of those were relaxed by a learned potential and then loosely by DFT, which in a few left the potential's cell as it was.", "In our tests the cohesive energies of 22 transition metals missed by 0.4 eV per atom on average, and a compound carries its elements' errors in proportion.", "The states at the Fermi level are averaged over about 0.1 eV.", "A label such as Sc1 counts that element's sites, in the structure's order.", "The formation energy is relative to hcp Sc (ferromagnetic in r²SCAN, unlike the real metal; the moments lower that metal by about 40 meV per Sc atom), graphite and rhombohedral Sb.", "Our list of phases has no other structure of this formula, so none was compared."], "caution": "Some of these results are doubtful; see the notes after them.", "structure": {"cell": {"a": 3.362, "c": 20.321}, "sites": [["Sc", "2a", 0, 0, 0], ["Sc", "4f", "1/3", "2/3", 0.1235], ["C", "4f", "1/3", "2/3", 0.5708], ["Sb", "2b", 0, 0, 0.25]], "relaxed_in": "r²SCAN", "before_relaxation": {"source": "a calculated one from the Open Quantum Materials Database", "space_group": "P6_3/mmc", "cell": {"a": 3.361, "c": 20.377}, "sites": [["Sc", "2a", 0, 0, 0], ["Sc", "4f", "1/3", "2/3", 0.1235], ["C", "4f", "1/3", "2/3", 0.5705], ["Sb", "2b", 0, 0, 0.25]]}}, "values": {"formation_energy_eV_per_atom": -0.733, "energy_above_hull_meV_per_atom": 64, "cohesive_energy_eV_per_atom": 5.71, "band_gap_eV": 0.0, "states_at_fermi_level_per_eV_per_atom": 0.53, "unenhanced_sommerfeld_coefficient_mJ_per_K2_per_mol_of_atoms": 1.25, "density_g_per_cm3": 4.69, "volume_Å3_per_atom": 16.57, "magnetic_order": "ferromagnetic", "kind_of_order_is_decided_in_this_method": false, "net_moment_μB_per_formula_unit": 0.16, "formation_energy_with_spin_orbit_eV_per_atom": -0.734, "band_gap_with_spin_orbit_eV": 0.0, "states_at_fermi_level_with_spin_orbit_per_eV_per_atom": 0.53, "dimensions_of_bonding": 3, "is_polar": false, "nearest_neighbours_Å": {"Sc–C": 2.22, "Sc–Sb": 3.22}, "neighbours": {"Sc1": "6 C at 2.42 Å and 12 Sc (6 at 3.17 and 6 at 3.36 Å) [ScC₆ octahedron]", "Sc2": "3 C at 2.22 Å, 9 Sc (3 at 3.17 and 6 at 3.36 Å) and 3 Sb at 3.22 Å", "C": "6 Sc (3 at 2.22 and 3 at 2.42 Å) [CSc₆ octahedron, angles 86 to 99°]", "Sb": "6 Sc at 3.22 Å and 6 Sb at 3.36 Å [anticuboctahedron]"}, "lowest_mixture_of_other_formulas": [{"formula": "Sc3C4", "space_group": "P4/mnc", "share_of_atoms": 0.467, "formation_energy_eV_per_atom": -0.554, "structure_is_from": "the Materials Project"}, {"formula": "Sc4CSb2", "space_group": "I4/mmm", "share_of_atoms": 0.467, "formation_energy_eV_per_atom": -0.993, "structure_is_from": "OQMD"}, {"formula": "ScSb", "space_group": "Fm-3m", "share_of_atoms": 0.067, "formation_energy_eV_per_atom": -1.121, "structure_is_from": "the Materials Project"}], "energy_above_that_mixture_meV_per_atom": 64}, "notes_on_the_results": {"notes": ["Through its 6 C, Sc1 shares edges with 12 Sc, and corners with 6 Sc (Sc–C–Sc 172°). Through its 3 C, Sc2 shares edges with 3 Sc, and corners with 9 Sc (Sc–C–Sc 99 to 172°). That count leaves out Sb.", "The magnetic order is undecided, since no order with opposed spins was tried. DFT often gives a metal weak moments that the real one lacks, so this one's may not be real."]}, "run_times": {"relaxation_and_ground_state": ["The learned potential PET-MAD, first guess at the structure, which DFT may not use (12 atoms): 13 s on 4 vCPUs (AMD EPYC).", "r²SCAN single point, 5 runs (12 atoms): from 12 s (242 k-points, light settings) to 20 s (675 k-points) on 4 vCPUs (AMD EPYC), summing to 83 s.", "r²SCAN single point (12 atoms, 675 k-points, spin-polarised): 16 s on 16 vCPUs (AMD EPYC).", "r²SCAN relaxation, 3 runs (12 atoms): from 13 s (675 k-points, 5 steps) to 24 s (675 k-points, spin-polarised, 5 steps) on 16 vCPUs (AMD EPYC), summing to 53 s.", "r²SCAN single point with band energies (12 atoms, 675 k-points, bands at 135 k-points, spin-polarised): 23 s on 16 vCPUs (AMD EPYC).", "r²SCAN single point with density of states (12 atoms, 162 k-points, 1,296-point k-mesh for the density of states, spin-polarised): 14 s on 16 vCPUs (AMD EPYC).", "r²SCAN+SOC single point with density of states (12 atoms, 162 k-points, 1,296-point k-mesh for the density of states): 35 s on 16 vCPUs (AMD EPYC).", "Together these used 44 vCPU-minutes."]}}